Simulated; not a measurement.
{"formula": "MnNbO4", "space_group": "C2/m", "property": "band gap", "method": {"name": "HSE06, without phonons or spin–orbit coupling", "program": "dft", "known_error": "In our tests on 44 magnetic insulators of 3d metals, HSE06 missed the measured gap, mostly an edge of absorption, by 0.7 eV on average, and was usually too wide."}, "notes": ["Whether the gap is direct is judged in the zone of the magnetic cell, which is twice as large as the crystal's primitive cell and folds its bands.", "The remaining notes are on the crystal's structure and ground state.", "r²SCAN+U can choose the wrong magnetic order, or give one to a crystal that really has none."], "caution": "The crystal's structure or ground state is in some doubt; see the notes after the results.", "values": {"band_gap_eV": 2.1, "gap_type": "indirect", "least_direct_gap_eV": 2.55, "sizes_of_the_largest_moments_within_atomic_spheres_μB": {"Mn": 3.31}}, "structure": {"cell": {"a": 12.058, "b": 3.858, "c": 6.93, "beta": 106.65}, "sites": [["Mn", "4i", 0.2007, 0, 0.3075], ["Nb", "4i", 0.105, 0, 0.7319], ["O", "4i", 0.0584, 0, 0.3711], ["O", "4i", 0.1314, 0, 0.9955], ["O", "4i", 0.266, 0, 0.6647], ["O", "4i", 0.36, 0, 0.2982]], "relaxed_in": "r²SCAN+U (U = 1.7 eV on Mn)", "starting_structure": "a calculated one from the Alexandria database"}, "ground_state": {"method": "r²SCAN+U", "program": "dft", "energy_above_hull_meV_per_atom": 27, "band_gap_eV": 0.63, "magnetic_order": "antiferromagnetic"}, "notes_on_the_results": {"notes": ["The remaining notes are on the crystal's structure and ground state.", "Another structure of this formula, one built by analogy in space group Cmmm, lies 7 meV per atom below the crystal."]}, "run_times": {"this_property": ["HSE06 single point with band energies (24 atoms, 36 k-points, bands at 5 k-points, spin-polarised): 96 s on 16 vCPUs (AMD EPYC)."]}}